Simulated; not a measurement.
{"formula": "Pd8Al2Sn", "space_group": "Immm", "property": "Mössbauer parameters", "of": {"nucleus": "119Sn"}, "method": {"name": "r²SCAN", "program": "dft", "known_error": "In our tests its isomer shifts missed 27 measured ones by 0.12 mm/s on average, and its splittings were typically a quarter off, and too large for tin(II)."}, "notes": ["The parameters are for atoms at rest. Velocities are for the γ ray of 23.87 keV. The splitting has the sign of eQVzz, for the excited level's tabulated quadrupole moment Q of −132 mb (Stone, IAEA, INDC(NDS)-0833, 2021).", "The isomer shift is against CaSnO₃ or SnO₂, from the density at the nucleus by a straight line that is fitted to the measured shifts of 27 sites. How well it ranks similar crystals hasn't been tested.", "Spin–orbit coupling is left out, which can move the gradients at and beside Sn. In our tests it moved some heavy elements' by next to nothing, and Bi's in Bi₂Se₃ by over half."], "structure": {"cell": {"a": 4.077, "b": 6.897, "c": 12.068}, "sites": [["Pd", "4g", 0, 0.3057, 0], ["Pd", "4i", 0, 0, 0.1512], ["Pd", "8l", 0, 0.2202, 0.3373], ["Al", "4j", 0.5, 0, 0.3117], ["Sn", "2b", 0, 0.5, 0.5]], "relaxed_in": "r²SCAN", "starting_structure": "a calculated one from the Alexandria database"}, "values": {"sites": {"Sn": {"isomer_shift_mm_per_s": 1.51, "quadrupole_splitting_mm_per_s": 0.32, "Vzz_1e21_V_per_m2": -3.8, "asymmetry": 0.1, "Vzz_axis": "along c"}}}, "ground_state": {"method": "r²SCAN", "program": "dft", "energy_above_hull_meV_per_atom": 45, "magnetic_order": "none"}, "notes_on_the_results": {"notes": ["By Löwdin's projections, Sn's valence shell holds 1.34 s and 2.55 p electrons, of which the p orbital along the axis of Vzz holds 0.85 electrons, and the two across it 0.85 each on average. These counts move charge from anions to cations, so they compare only between sites with like neighbours, and to about 0.03 electron. In our tests an imbalance of under 0.2 electron followed the gradient poorly. In a few test crystals an s electron was worth about +3.6 mm/s of shift, and a p electron −0.4."]}, "run_times": {"this_property": ["r²SCAN single point with electric field gradients (11 atoms, 1,080 k-points): 18 s on 16 vCPUs (Intel Xeon).", "r²SCAN single point with electric field gradients (11 atoms, 480 k-points): 42 s on 4 vCPUs (Intel Xeon).", "r²SCAN single point (11 atoms, 480 k-points): 67 s on 4 vCPUs (Intel Xeon).", "Together these used 12 vCPU-minutes."]}}